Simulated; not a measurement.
{"formula": "MgCdSi2P4", "space_group": "I-4", "property": "surface energy and band edges", "of": {"face": "(1 1 0)", "terminations": ["P, with CdSi at 0.17 Å beneath it as cut", "P, with MgSi at 0.19 Å beneath it as cut"]}, "method": {"name": "r²SCAN on a slab, with HSE06 for the band edges that are marked so", "program": "dft", "known_error": "In our tests on ten faces, ionisation energies were on average 0.4 eV off in HSE06 and 0.8 in r²SCAN, and up to 1.1 and 1.7 too low (MgO), and seven faces' affinities 0.3 and 0.4 eV off on average, and up to 0.9 and 1.2; the surface energy is untested."}, "notes": ["The band edges are the crystal's own, and leave out the face's states in the gap, which either side may hold.", "The cut breaks 4.8 Si–P (2.25 Å), 2.4 Cd–P (2.57 Å) and 2.4 Mg–P (2.54 Å) bonds per nm², for the two new faces together.", "The slab's two sides differ, so its energy and stress are their means, and any pair of numbers is in the order of the terminations.", "The slab is bare and stoichiometric. A learned potential (PET-OMat) chose its cut and starting positions, from which r²SCAN relaxed it, with its middle held. A reconstruction may have been missed.", "The remaining notes are on the crystal's structure and ground state.", "The gap in r²SCAN is typically 20 to 30% too narrow, by our tests."], "structure": {"cell": {"a": 5.702, "c": 10.355}, "sites": [["Mg", "2a", 0, 0, 0], ["Cd", "2c", 0, 0.5, 0.25], ["Si", "2b", 0, 0, 0.5], ["Si", "2d", 0, 0.5, 0.75], ["P", "8g", 0.2056, 0.253, 0.6231]], "relaxed_in": "r²SCAN", "starting_structure": "a calculated one from the Open Quantum Materials Database", "slab": {"atoms": 40, "thickness_A": 20.2, "surface_cell": {"a": 6.56, "b": 6.56, "gamma": 104.2}}}, "values": {"mean_surface_energy_J_per_m2": 0.86, "ionisation_energy_eV": [5.79, 5.57], "electron_affinity_eV": [4.07, 3.84], "ionisation_energy_hse06_eV": [6.03, 5.83], "electron_affinity_hse06_eV": [3.92, 3.72], "empty_surface_states_below_conduction_bottom_eV": 0.37, "mean_tensile_surface_stress_averaged_over_directions_N_per_m": 0.9, "outer_atoms_move_out_from_slab_middle_A": [{"P": 0.27}, {"P": 0.28}]}, "ground_state": {"method": "r²SCAN", "program": "dft", "energy_above_hull_meV_per_atom": 0, "magnetic_order": "none"}, "run_times": {"this_property": ["The learned potential PET-OMat, first guess at the structure, which DFT may not use (8 atoms): 11 s on 4 vCPUs (Intel Xeon).", "The learned potential PET-OMat, screening and relaxations of candidate slabs, 3 runs (at most 128 atoms): from 91 s (1 face) to 5.0 min (14 faces) on 16 vCPUs (AMD EPYC), summing to 8.0 min.", "r²SCAN single point, 28 runs: from 13 s (32 atoms, 16 k-points, cell with vacuum) to 5.2 min (80 atoms, 54 k-points, cell with vacuum) on 16 vCPUs, summing to 29 min.", "r²SCAN single point, 6 runs: from 7 s (8 atoms, 96 k-points) to 30 s (24 atoms, 4 k-points, cell with vacuum) on 4 vCPUs, summing to 1.9 min.", "r²SCAN single point (48 atoms, 8 k-points, cell with vacuum): 4 s on one H100 GPU.", "r²SCAN relaxation in a fixed cell (24 atoms, 9 k-points, cell with vacuum, 5 steps): 62 s on 4 vCPUs (Intel Xeon Platinum 8375C).", "r²SCAN relaxation in a fixed cell, 10 runs (cell with vacuum): from 32 s (48 atoms, 6 k-points, 6 steps) to 6.7 min (80 atoms, 24 k-points, 12 steps) on 16 vCPUs (AMD EPYC), summing to 15 min.", "r²SCAN single point with band energies, 4 runs (cell with vacuum): from 55 s (40 atoms, 16 k-points, bands at 20 k-points) to 2.3 min (64 atoms, 15 k-points, bands at 22 k-points) on 16 vCPUs (AMD EPYC), summing to 6.5 min.", "r²SCAN single point with band energies (8 atoms, 4×4×4 k-mesh, bands at 1 k-point): 8 s on 4 vCPUs (AMD EPYC).", "HSE06 single point with band energies (8 atoms, 4×4×4 k-mesh, bands at 2 k-points): 12 s on 16 vCPUs (AMD EPYC).", "HSE06 single point, 5 runs (cell with vacuum): from 96 s (24 atoms, 4 k-points) to 51 min (48 atoms, 8 k-points) on 16 vCPUs (AMD EPYC), summing to 89 min.", "Together these used 40 vCPU-hours and 4 s of an H100.", "These runs were for 7 cuts of its faces together."]}}